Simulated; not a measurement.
{"fragment": "Ni(EtCp)2", "formula": "NiC14H18", "covered_by": "N(CH3)2*, 4 in the cell, or 2.6 a nm²", "abbreviations": {"EtCp": "ethylcyclopentadienyl, C7H9"}, "face": "NiSi(111)", "about": "Part of a network of reactions for the thermal atomic layer deposition of NiSi on itself. The slab was cut from the crystal at rev-vdW-DF2's lattice (a = 5.156, b = 3.364, c = 5.600 Å), and is 8.2 Å thick, with its lowest 57% of atoms held and Ni and Si outermost. In rev-vdW-DF2 it had the lowest surface energy, by only 1 to 3%, of 39 endings of 9 low-index faces that aren't polar, each in its smallest cell, at chemical potentials midway between those of the film's equilibria with its two neighbouring solids. In rev-vdW-DF2's tests of this slab with Cl, CO and an adatom, a finer k-mesh than the energies' moved an energy of adsorption by up to 0.01 eV (0.8%), a wider cell (where the site was the same) by 0.009 eV (0.7%), and more held layers by 0.03 eV (2.3%), where the percentages are of those energies' mean size.", "method": "Plane-wave PAW DFT in our DFT code. rev-vdW-DF2 made the structures and vibrations, from starts that learned potentials proposed, and r²SCAN+rVV10, optB88-vdW and RPBE are single points on those structures. optB88-vdW is close kin to rev-vdW-DF2, so their agreement shows little. RPBE has no dispersion, so it binds large fragments too weakly, to the slab and to each other. A star marks what is adsorbed. Energies are electronic, with no zero-point energy unless they say so. PET-MAD ran with D3 dispersion. The slab is Ni56Si64, with its lowest 68 atoms held, in a cell of 1.54 nm² by 30 Å, with a dipole correction. Its k-mesh is 2×2 shifted for structures and 3×3 shifted for energies, which are extrapolated from a Gaussian smearing of 0.2 eV. Each energy had a search for lower electronic states. rev-vdW-DF2's also tested for a magnet, and the other methods have spin only where it found one. In a bond or a structure the slab's atoms are marked (s) and the layer's (l), and z is from the slab's highest atom under the layer alone. Atoms count as bonded within 1.22 times the sum of their covalent radii plus 0.1 Å, and hollows of different stacking aren't told apart. Wavenumbers are with the slab held still, so by the reduced mass the stretch of a bond to one of its atoms is too low, by up to about half where that atom is much the lighter. The layer is held still too, so the stretch of a heavy atom's bond to one of its light atoms can be several times too low. The layer's copies are spectators, and whatever the equation names is added to them. Every structure has that same count, which stay whole on the slab but are arranged anew, and its energy is taken against the layer alone, as its own search arranged it, which needn't be the lowest way. What is added can squeeze the spectators into the rest of a small cell, which can cost more than on a wide face at this coverage. Only a metal atom that is added, bare or in a complex, may bond to spectators, and not if one of its ligands is their like. Any other bond to one counts as another species, and so as another step. Whether such a layer would form, or last at a process's temperature, isn't tested here.", "the_layer_alone_in_rev-vdW-DF2": {"copies_by_their_bonds": {"N to 1 Si": 4}}, "known_errors": ["Against 9 binding energies of H, O and small molecules on Ru, Rh and Ir, derived from measurements, the mean absolute error was 0.33 eV (29% of the mean size) in rev-vdW-DF2, 0.49 (43%) in r²SCAN+rVV10, 0.33 (29%) in optB88-vdW and 0.29 (25%) in RPBE. In rev-vdW-DF2, all of them were too strong. RPBE's error is mostly that of NH₃ and two alkanes, which it binds too weakly or not at all. In rev-vdW-DF2, 7 differences between them of over 0.2 eV (0.61 on average) were 25% off, and 100% had the right sign. So rev-vdW-DF2 missed our pass mark (0.2 eV and 25%, with differences under 50% off and 85% right in sign). Trends between faces are barely tested. No measured case had a halogen, a precursor or a large ligand, or was on Mo or a compound.", "In all 26 whole reactions that were checked against tabulated enthalpies (of metal halides, carbonyls and RuO₄), all four methods put the way from the gaseous precursor to the film too far uphill, by a mean 1.6 to 1.9 eV a molecule (47% to 57% of the mean size). Their spread doesn't show this error, and how it's shared among the steps is unknown.", "That check is of clean faces. Among spectators only two values were checked, water's binding among O on Ru and CO's barrier to burning among O on Rh (with 0.44 of a layer, against the measured 0.5), and the mean absolute error was 0.18 eV (20% of the mean size) in rev-vdW-DF2, 0.33 (37%) in r²SCAN+rVV10, 0.18 (21%) in optB88-vdW and 0.27 (30%) in RPBE. These are too few for a pass.", "A lower arrangement may exist. A fragment that is no step's reactant has seldom had such a start.", "Of 161 random states and tops on covered faces, a search twice as long from another seed found one lower by over 0.1 eV for 29 (18%), by 1.12 eV at most, and only a higher one for 25. It found one for 1 of the 2 that had none.", "In 14 random cases with no spin in the narrower cells, VASP's r²SCAN+rVV10 gave the saddles' heights over their two ends within 0.008 eV of this program's on average (1.0% of their mean size), and 0.04 eV at worst."], "search": "The learned potential PET-MAD relaxed 56 starts, and then 32 changes to the lowest. The starts brought the free molecule down onto the layer or into a hole in it, or took its poses from the clean face, so a lower form may lie behind a barrier. Some were set aside, as one of the slab's atoms left its site (1 start). Another learned potential relaxed the lowest again. DFT relaxed 4 of the proposed structures.", "reaction": "Ni(EtCp)2(g) → Ni(EtCp)2*", "its_energy_eV": {"covered": {"rev-vdW-DF2": -1.61, "r²SCAN+rVV10": -1.42, "optB88-vdW": -1.81, "RPBE": 0.7, "range": "2.51 eV, 181% of their mean size (0.39 eV without RPBE)", "signs": "differ, but only by RPBE's"}, "clean": {"rev-vdW-DF2": -2.15, "r²SCAN+rVV10": -2.03, "optB88-vdW": -2.21, "RPBE": -0.59}}, "rise_from_the_clean_face_eV": {"rev-vdW-DF2": 0.54, "r²SCAN+rVV10": 0.61, "optB88-vdW": 0.41, "RPBE": 1.29, "range": "0.88 eV, 124% of their mean size (0.20 eV without RPBE)", "signs": "agree"}, "in_rev-vdW-DF2": {"bonded": "C to 1 Si (×2)", "bonded_on_the_clean_face": "C to 1 Si (×2)", "bonds_to_the_slab_Å": {"C30–Si(s)": [2.01], "C32–Si(s)": [1.96]}, "own_bonds_Å": {"C2–C6": 1.53, "Ni1–C9": 2.13, "C6–C9": 1.5, "Ni1–C10": 2.17, "C9–C10": 1.42, "Ni1–C12": 2.1, "C10–C12": 1.43, "Ni1–C14": 2.09, "C12–C14": 1.44, "Ni1–C16": 2.08, "C9–C16": 1.45, "C14–C16": 1.42, "C18–C22": 1.53, "Ni1–C25": 2.04, "C22–C25": 1.5, "Ni1–C26": 1.92, "C25–C26": 1.44, "Ni1–C28": 1.99, "C26–C28": 1.43, "C28–C30": 1.5, "C25–C32": 1.52, "C30–C32": 1.55}, "bader_charge_e": -1.04, "bader_charges_e": {"Ni1": 0.54, "C2": 0.04, "C6": 0.07, "C9": -0.09, "C10": -0.11, "C12": -0.12, "C14": -0.12, "C16": -0.13, "C18": 0.03, "C22": 0.05, "C25": -0.08, "C26": -0.13, "C28": -0.12, "C30": -0.51, "C32": -0.56}, "work_function_eV": {"the_layer_alone": 3.89, "with_it": 3.9}, "to_the_nearest_spectators_Å": ["H20–H(l) 2.12", "H29–H(l) 2.16", "H3–H(l) 2.28"], "structure_Å": "Ni1 0.00 0.00 4.19; C2 -3.43 0.11 5.72; H3 -3.29 -0.29 4.70; H4 -3.30 -0.73 6.42; H5 -4.47 0.46 5.81; C6 -2.44 1.23 6.00; H7 -2.62 1.63 7.02; H8 -2.63 2.08 5.31; C9 -1.00 0.83 5.88; C10 -0.41 -0.41 6.28; H11 -0.95 -1.27 6.67; C12 0.99 -0.35 6.01; H13 1.70 -1.15 6.18; C14 1.30 0.97 5.51; H15 2.29 1.33 5.25; C16 0.07 1.68 5.42; H17 -0.05 2.70 5.06; C18 0.85 -3.41 3.77; H19 0.35 -2.99 4.65; H20 1.52 -4.21 4.11; H21 0.09 -3.86 3.12; C22 1.63 -2.33 3.01; H23 2.01 -2.76 2.06; H24 2.53 -2.02 3.57; C25 0.81 -1.11 2.68; C26 -0.62 -1.06 2.71; H27 -1.31 -1.88 2.92; C28 -0.95 0.31 2.46; H29 -1.97 0.70 2.47; C30 0.13 0.96 1.64; H31 0.39 1.97 1.99; C32 1.33 -0.01 1.77; H33 2.22 0.49 2.17; Si(s) -0.57 1.35 -0.20; Si(s) 1.92 -0.54 -0.03; H(l) 3.37 -4.92 3.34; H(l) -4.11 0.90 2.21; H(l) -4.05 -1.83 3.20"}, "run_times": ["a search for a fragment's layers with the learned potential PET-MAD (228 atoms): 10,190 s on 16 vCPUs (Intel Xeon).", "anneals by molecular dynamics, and relaxations with a learned potential, and not DFT (156 atoms): 132 s on one shared H100.", "relaxations with a learned potential, and not DFT, 2 runs (156 to 189 atoms): 2 to 4 s each on one shared H100.", "rev-vdW-DF2 relaxation of a slab in our DFT code, 8 runs (156 to 189 atoms): 321 to 996 s each on 16 vCPUs (AMD EPYC, Intel Xeon).", "rev-vdW-DF2 single point on a slab in our DFT code, with a search for lower electronic states, 4 runs (156 to 189 atoms): 67 to 1,581 s each on 16 vCPUs (AMD EPYC, Intel Xeon).", "a search for a fragment's poses with the learned potential PET-MAD (153 atoms): 2,976 s on 16 vCPUs (AMD EPYC).", "a search for a fragment's poses among spectators with the learned potential PET-MAD (189 atoms): 1,075 s on 16 vCPUs (Intel Xeon).", "r²SCAN+rVV10 single point on a slab in our DFT code, with a search for lower electronic states, 2 runs (156 to 189 atoms): 455 to 952 s each on 16 vCPUs (Intel Xeon).", "optB88-vdW single point on a slab in our DFT code, with a search for lower electronic states, 2 runs (156 to 189 atoms): 121 to 155 s each on 16 vCPUs (AMD EPYC, Intel Xeon).", "RPBE single point on a slab in our DFT code, with a search for lower electronic states, 2 runs (156 to 189 atoms): 97 to 107 s each on 16 vCPUs (AMD EPYC, Intel Xeon).", "rev-vdW-DF2 force constants of an adsorbate by finite differences in our DFT code, 6 runs (189 atoms): 910 to 3,998 s each on 16 vCPUs (AMD EPYC, Intel Xeon)."]}